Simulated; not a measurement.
{"fragment": "O", "formula": "O", "covered_by": "CH*, 4 in the cell, or 3.9 a nm²", "face": "Ir(111)", "about": "Part of a network of reactions for the thermal atomic layer deposition of Ir on itself. The slab was cut from the crystal at rev-vdW-DF2's lattice (a = 3.859 Å), and is 11.1 Å thick, with its lowest 67% of atoms held. In rev-vdW-DF2's tests of this slab with Cl, CO and an adatom, a finer k-mesh than the energies' moved an energy of adsorption by up to 0.02 eV (1.0%), a wider cell (where the site was the same) by 0.05 eV (2.3%), and more held layers by 0.06 eV (2.9%), where the percentages are of those energies' mean size.", "method": "Plane-wave PAW DFT in our DFT code. rev-vdW-DF2 made the structures and vibrations, from starts that learned potentials proposed, and r²SCAN+rVV10, optB88-vdW and RPBE are single points on those structures. optB88-vdW is close kin to rev-vdW-DF2, so their agreement shows little. RPBE has no dispersion, so it binds large fragments too weakly, to the slab and to each other. A star marks what is adsorbed. Energies are electronic, with no zero-point energy unless they say so. PET-MAD ran with D3 dispersion. The slab is Ir96, with its lowest 64 atoms held, in a cell of 1.03 nm² by 27.5 Å, with a dipole correction. Its k-mesh is 2×2 shifted for structures and 3×3 shifted for energies, which are extrapolated from a Gaussian smearing of 0.2 eV. Each energy had a search for lower electronic states. rev-vdW-DF2's also tested for a magnet, and the other methods have spin only where it found one. In a bond or a structure the slab's atoms are marked (s) and the layer's (l), and z is from the slab's highest atom under the layer alone. Atoms count as bonded within 1.22 times the sum of their covalent radii plus 0.1 Å, and hollows of different stacking aren't told apart. Wavenumbers are with the slab held still, so by the reduced mass the stretch of a bond to one of its atoms is too low, by up to about half where that atom is much the lighter. The layer is held still too, so the stretch of a heavy atom's bond to one of its light atoms can be several times too low. The layer's copies are spectators, and whatever the equation names is added to them. Every structure has that same count, which stay whole on the slab but are arranged anew, and its energy is taken against the layer alone, as its own search arranged it, which needn't be the lowest way. What is added can squeeze the spectators into the rest of a small cell, which can cost more than on a wide face at this coverage. Only a metal atom that is added, bare or in a complex, may bond to spectators, and not if one of its ligands is their like. Any other bond to one counts as another species, and so as another step. Whether such a layer would form, or last at a process's temperature, isn't tested here.", "the_layer_alone_in_rev-vdW-DF2": {"copies_by_their_bonds": {"C to 3 Ir": 4}}, "known_errors": ["Against 9 binding energies of H, O and small molecules on Ru, Rh and Ir, derived from measurements, the mean absolute error was 0.33 eV (29% of the mean size) in rev-vdW-DF2, 0.49 (43%) in r²SCAN+rVV10, 0.33 (29%) in optB88-vdW and 0.29 (25%) in RPBE. In rev-vdW-DF2, all of them were too strong. RPBE's error is mostly that of NH₃ and two alkanes, which it binds too weakly or not at all. In rev-vdW-DF2, 7 differences between them of over 0.2 eV (0.61 on average) were 25% off, and 100% had the right sign. So rev-vdW-DF2 missed our pass mark (0.2 eV and 25%, with differences under 50% off and 85% right in sign). Trends between faces are barely tested. No measured case had a halogen, a precursor or a large ligand, or was on Mo or a compound.", "That check is of clean faces. Among spectators only two values were checked, water's binding among O on Ru and CO's barrier to burning among O on Rh (with 0.44 of a layer, against the measured 0.5), and the mean absolute error was 0.18 eV (20% of the mean size) in rev-vdW-DF2, 0.33 (37%) in r²SCAN+rVV10, 0.18 (21%) in optB88-vdW and 0.27 (30%) in RPBE. These are too few for a pass.", "A lower arrangement may exist. A fragment that is no step's reactant has seldom had such a start.", "Of 161 random states and tops on covered faces, a search twice as long from another seed found one lower by over 0.1 eV for 29 (18%), by 1.12 eV at most, and only a higher one for 25. It found one for 1 of the 2 that had none.", "In 14 random cases with no spin in the narrower cells, VASP's r²SCAN+rVV10 gave the saddles' heights over their two ends within 0.008 eV of this program's on average (1.0% of their mean size), and 0.04 eV at worst."], "search": "The learned potential PET-MAD relaxed 72 starts, and then 32 changes to the lowest. Some were set aside, as a spectator broke up (2 starts). Another learned potential relaxed the lowest again. DFT relaxed 3 of the proposed structures.", "reaction": "H2O(g) → O* + H2(g)", "its_energy_eV": {"covered": {"rev-vdW-DF2": 0.69, "r²SCAN+rVV10": 0.69, "optB88-vdW": 0.65, "RPBE": 1.11, "range": "0.46 eV, 59% of their mean size (0.04 eV without RPBE)", "signs": "agree"}, "clean": {"rev-vdW-DF2": 0.44, "r²SCAN+rVV10": 0.42, "optB88-vdW": 0.4, "RPBE": 0.85}}, "rise_from_the_clean_face_eV": {"rev-vdW-DF2": 0.25, "r²SCAN+rVV10": 0.27, "optB88-vdW": 0.25, "RPBE": 0.27, "range": "0.02 eV, 8% of their mean size (0.02 eV without RPBE)", "signs": "agree"}, "in_rev-vdW-DF2": {"bonded": "O to 3 Ir", "bonded_on_the_clean_face": "O to 3 Ir", "bonds_to_the_slab_Å": {"O1–Ir(s)": [2.06, 2.06, 2.06]}, "bader_charge_e": -0.76, "work_function_eV": {"the_layer_alone": 4.89, "with_it": 4.97}, "wavenumbers_cm-1": "340 345 500", "to_the_nearest_spectators_Å": ["O1–C(l) 4.16", "O1–C(l) 4.16", "O1–C(l) 4.17"], "structure_Å": "O1 0.00 0.00 1.29; Ir(s) -0.04 -1.57 -0.04; Ir(s) -1.34 0.82 -0.04; Ir(s) 1.38 0.76 -0.04; C(l) 2.72 -3.15 1.20; C(l) 1.35 3.94 1.21; C(l) -4.08 -0.87 1.24"}, "run_times": ["a search for a fragment's layers with the learned potential PET-MAD (136 atoms): 1,180 s on 16 vCPUs (AMD EPYC).", "anneals by molecular dynamics, and relaxations with a learned potential, and not DFT (104 atoms): 106 s on one shared H100.", "relaxations with a learned potential, and not DFT, 2 runs (104 to 105 atoms): 1 s each on one shared H100.", "rev-vdW-DF2 relaxation of a slab in our DFT code, 7 runs (104 to 105 atoms): 67 to 193 s each on 16 vCPUs (AMD EPYC, Intel Xeon).", "rev-vdW-DF2 single point on a slab in our DFT code, with a search for lower electronic states, 3 runs (104 to 105 atoms): 42 to 876 s each on 16 vCPUs (AMD EPYC, Intel Xeon).", "a search for a fragment's poses with the learned potential PET-MAD (97 atoms): 48 s on 16 vCPUs (AMD EPYC).", "a search for a fragment's poses among spectators with the learned potential PET-MAD (105 atoms): 173 s on 16 vCPUs (AMD EPYC).", "r²SCAN+rVV10 single point on a slab in our DFT code, with a search for lower electronic states, 2 runs (104 to 105 atoms): 216 to 433 s each on 16 vCPUs (AMD EPYC, Intel Xeon).", "optB88-vdW single point on a slab in our DFT code, with a search for lower electronic states, 2 runs (104 to 105 atoms): 66 to 81 s each on 16 vCPUs (AMD EPYC).", "RPBE single point on a slab in our DFT code, with a search for lower electronic states, 2 runs (104 to 105 atoms): 54 to 193 s each on 16 vCPUs (AMD EPYC, Intel Xeon).", "rev-vdW-DF2 force constants of an adsorbate by finite differences in our DFT code (105 atoms): 191 s on 16 vCPUs (AMD EPYC)."]}